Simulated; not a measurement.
{"formula": "Co4Ir3", "space_group": "I4/mmm", "property": "magnetocrystalline anisotropy and orbital moments", "method": {"name": "r²SCAN with spin–orbit coupling, in the projected form, by second variation, summed by tetrahedra", "program": "dft", "known_error": "On 20 ferromagnetic metals in our tests, given their measured structures and orders, it had the measured easy direction for 16 and the anisotropy constant within a factor of two for 10, but another order can reverse its sign. r²SCAN has no unique form for spins that can tilt. On 60 random magnets with small cells, in the DFT code but with smearing, older PAW data and coarser k-meshes, the spin–orbit part in its multicollinear form, which we trust less, differed from the projected form's by a median of 21%, and had the other sign for 6. In the projected form, second variation came within 10% of self-consistent runs for 56 of the 58 of those that had both."}, "notes": ["With so heavy an element, second variation can be a third off a self-consistent result.", "The anisotropy is for 0 K, and includes the dipolar energy. We haven't tested the orbital moments against measurements.", "The remaining notes are on the crystal's structure and ground state.", "r²SCAN puts the magnetic metals Cr, Fe and Co too low in energy beside many of their compounds, so one that has been made can seem unstable, most of all where that element is among its competing phases.", "The magnetic orders were compared without spin–orbit coupling, which is strong on Ir, and can change which is lowest.", "r²SCAN can give a metal moments that are too large, or that the real one lacks, and can choose the wrong order."], "structure": {"cell": {"a": 2.758, "c": 23.061}, "sites": [["Co", "4e", 0, 0, 0.1347], ["Co", "4e", 0, 0, 0.4264], ["Ir", "2a", 0, 0, 0], ["Ir", "4e", 0, 0, 0.2909]], "relaxed_in": "r²SCAN", "starting_structure": "a calculated one from the Alexandria database"}, "values": {"anisotropy_constant_MJ_per_m3": 15.5, "anisotropy_energy_meV_per_magnetic_atom": 2.1, "easy_axis": "c", "direction_is_clear_of_the_k_point_error": true, "orbital_moments_μB": {"spins along c": {"Co1": 0.069, "Co2": 0.061, "Ir1": 0.148, "Ir2": 0.06}, "spins along a": {"Co1": 0.061, "Co2": 0.064, "Ir1": 0.172, "Ir2": 0.085}}}, "ground_state": {"method": "r²SCAN", "program": "dft", "energy_above_hull_meV_per_atom": 57, "magnetic_order": "antiferromagnetic"}, "notes_on_the_results": {"notes": ["In the calculated order, spins are parallel out to 5.52 Å, and opposed in all of the Co1–Co1 pairs at 5.67 Å and in none of the Co1–Co2 pairs at 6.02 Å. An element's sites are numbered as they come in the structure. The real crystal's pattern can be another.", "Spin–orbit coupling is added to the collinear state by second variation. In r²SCAN the spin moments within atomic spheres are Co1 ±2.09, Co2 ±2.13, Ir1 ±0.88, Ir2 ±0.42 μB. The magnetic atoms are taken to be those of Co1 and Co2.", "The easy axis is c. Spins at right angles to it, along a, cost 2.12 meV per magnetic atom more, so K = 15.46 MJ/m³, to within about 0.29 from the k-points and how they are summed.", "In meV per magnetic atom, the energy along a less that along c is made of +2.23 from spin–orbit coupling in second variation with smearing, +0.01 from removing the smearing and −0.12 from the dipolar fields between the atoms (without a sample's shape). Half the change in each element's spin–orbit energy is Co −0.30, Ir +2.17. That splits what two elements cause together equally between them, and would add up to the first part if second order were exact.", "Orbital moments are means over a site's atoms, projected on orthogonalised (Löwdin) atomic orbitals, in second variation, and positive where parallel to the atom's spin.", "The dipolar part is summed over the spin density of the run without spin–orbit coupling. It leaves out each atom's field on itself, taking an atom to be all the points that lie nearest to it.", "In its projected form, r²SCAN sees the spin density only along the direction that is being tested, so a tilt of the spins away from that direction has no exchange field.", "The finest k-mesh has 1,936 points. The directions' energies are summed on it by tetrahedra, which have no smearing but converge more slowly with the k-mesh. The density, the spin and orbital moments and the elements' shares have a Gaussian smearing of 0.1 eV. The PAW data and the cutoff, of 627 eV, are the defaults of the DFT code."]}, "run_times": {"this_property": ["r²SCAN single point (14 atoms, 242 k-points, spin-polarised): 26 s on 8 vCPUs (Intel Xeon).", "NumPy and SciPy, dipolar sum over the spin density: 4 s on 8 vCPUs (Intel Xeon).", "r²SCAN single point with force-theorem magnetic anisotropy, continued from the converged state, 2 runs (14 atoms, 242 k-points, spin-polarised): 76 s and 5.5 min (1,936-point k-mesh for the non-self-consistent bands) on 8 vCPUs (Intel Xeon).", "Together these used 58 vCPU-minutes."]}}